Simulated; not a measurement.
{"formula": "CoGa2TiO6", "space_group": "R3", "property": "orbital make-up of the electronic states", "method": {"name": "r²SCAN+U (U = 2.3 eV on Co and 1.4 eV on Ti), with Löwdin's projections of the states", "program": "our DFT code", "known_error": "In our tests on eleven compounds of Cr to Ni, VASP's U, which acts on other orbitals than our DFT code's, gave the d states 1 to 9 points more of the valence edge, in one made the lowest empty state another band's, and moved the d states' centre up by up to 0.4 eV and the anion's p down by up to 0.6 in the five where those were compared, while another choice of orbitals often changes a share by 10 to 60% of itself."}, "notes": ["Our DFT code projects the states on free atoms' orbitals, made orthogonal by Löwdin's method, and our own script averages over energy, so counts and shares are approximate.", "A shell's centre is the mean energy of the middle 80% of its filled states, over all its element's atoms, and its marks are the means around their 10% and 90% points. Its count includes its share of the bonds, so a formally empty shell has one too.", "What a shell has below the lowest energy that is counted, as in the 2s bands of N, O and F, is left out, so its count can be short.", "Energies are from the valence-band top, and states are counted down to −12 eV, or −17 for Ga 4s. A shell may have gaps between its marks, so its centre is a mean and needn't be a level. Weight in a distant band can pull a mark far out, and the centre too.", "The U lowers the filled states of the shell that it acts on and raises the empty ones, so these figures depend on its size.", "The shares of the highest filled and the lowest empty state are means over any states that are degenerate with them. Those within 0.3 eV can differ, since a flatter band nearby can outweigh that state.", "The rest of the states lies in shells that aren't named, such as most elements' outer s, or in no orbital, as between the atoms. Most metals' empty p shells aren't projected on, so their neighbours' counts and shares take in part of that weight.", "The remaining notes are on the crystal's structure and ground state.", "In our tests on oxides, the gap in r²SCAN with a U missed measured ones by 0.5 eV on average, and was about as often too wide as too narrow.", "r²SCAN+U can choose the wrong magnetic order, or give one to a crystal that really has none."], "caution": "The crystal's structure or ground state is in some doubt; see the notes after the results.", "structure": {"cell": {"a": 5.047, "c": 13.611}, "sites": [["Co", "3a", 0, 0, 0], ["Ga", "3a", 0, 0, 0.2161], ["Ga", "3a", 0, 0, 0.7122], ["Ti", "3a", 0, 0, 0.5042], ["O", "9b", -0.0004, 0.3151, 0.1124], ["O", "9b", 0.049, 0.6857, 0.2751]], "relaxed_in": "r²SCAN+U (U = 2.3 eV on Co and 1.4 eV on Ti)", "starting_structure": "a calculated one from the Alexandria database"}, "values": {"filled_shells": {"Co 3d": {"electrons_per_atom": 7.2, "centre_eV": -2.29, "lower_mark_eV": -5.0, "upper_mark_eV": -0.1}, "Ga 4s": {"electrons_per_atom": 0.5, "centre_eV": -6.47, "lower_mark_eV": -7.7, "upper_mark_eV": -3.4}, "Ga 4p": {"electrons_per_atom": 0.7, "centre_eV": -4.54, "lower_mark_eV": -6.1, "upper_mark_eV": -2.4}, "Ti 3d": {"electrons_per_atom": 1.8, "centre_eV": -3.77, "lower_mark_eV": -6.0, "upper_mark_eV": -1.5}, "O 2p": {"electrons_per_atom": 5.0, "centre_eV": -3.15, "lower_mark_eV": -5.8, "upper_mark_eV": -1.2}}, "shares_within_0.3_eV_of_the_valence_band_top_percent": {"Co 3d": 69, "O 2p": 28, "Ti 3d": 1, "the rest": 1}, "shares_within_0.3_eV_of_the_conduction_band_bottom_percent": {"Ti 3d": 79, "O 2p": 9, "Ga 4s": 4, "Co 3d": 4, "Ga 4p": 1, "the rest": 3}, "shares_of_the_highest_filled_state_percent": {"Co 3d": 60, "O 2p": 37, "Ti 3d": 1, "the rest": 1}, "shares_of_the_lowest_empty_state_percent": {"Ti 3d": 78, "Co 3d": 7, "O 2p": 5, "Ga 4s": 5, "Ga 4p": 1, "the rest": 3}}, "ground_state": {"method": "r²SCAN+U", "program": "our DFT code", "energy_above_hull_meV_per_atom": 63, "magnetic_order": "antiferromagnetic"}, "repeats": [{"of": "the analysis of the shells", "report": ["Our own script projected VASP's r²SCAN+U states of our DFT code's structure on free atoms' orbitals, made orthogonal by Löwdin's method, so counts and shares are approximate.", "VASP can't search for the lowest filling of the d orbitals, so it was started from the one that our DFT code found, and kept that.", "Filled states per atom, of the shells that this analysis covers, with their centre, and in brackets their mean energies around the 10% and the 90% mark: Co 3d, 7.2 electrons at −2.16 eV (−5.04 to −0.08); Ga 4s, 0.5 electrons at −6.74 eV (−7.96 to −3.60); Ga 4p, 0.7 electrons at −4.79 eV (−6.36 to −2.65); Ti 3d, 1.8 electrons at −4.05 eV (−6.32 to −1.72); O 2p, 5.0 electrons at −3.42 eV (−6.10 to −1.45).", "Energies are from the valence-band top, and states are counted down to −12 eV, or −17 for Ga 4s. A shell may have gaps between its marks, and a little weight in a distant band can pull either one far out.", "VASP's U acts on other orbitals than our DFT code's. In our tests on eleven crystals it gave the metal's d states 1 to 9 percentage points more of the valence edge, and in one the lowest empty state was another band's. It put the d states' centre up to 0.4 eV higher in the five where that was compared, and in two of those the anion's p centre 0.3 to 0.6 eV lower."]}, {"of": "the analysis of the band edges", "report": ["Our own script projected VASP's r²SCAN+U states of our DFT code's structure on free atoms' orbitals, made orthogonal by Löwdin's method, so counts and shares are approximate.", "VASP can't search for the lowest filling of the d orbitals, so it was started from the one that our DFT code found, and kept that.", "States within 0.3 eV of the valence-band top: 80% Co 3d, 17% O 2p and 1% Ti 3d. The highest filled state itself is 73% Co 3d, 25% O 2p and 1% Ti 3d.", "States within 0.3 eV of the conduction-band bottom: 79% Ti 3d, 9% O 2p, 4% Ga 4s, 3% Co 3d, 1% Ga 4p and 3% in other orbitals. The lowest empty state itself is 78% Ti 3d, 7% Co 3d, 5% O 2p, 5% Ga 4s, 1% Ga 4p and 3% in other orbitals.", "The analysis covers only Co 3d, Ga 4s, Ga 4p, Ti 3d and O 2p, so any other shell, such as the s of Co and Ti, counts among the other orbitals, however large its part.", "VASP's U acts on other orbitals than our DFT code's. In our tests on eleven crystals it gave the metal's d states 1 to 9 percentage points more of the valence edge, and in one the lowest empty state was another band's. It put the d states' centre up to 0.4 eV higher in the five where that was compared, and in two of those the anion's p centre 0.3 to 0.6 eV lower."]}], "notes_on_the_results": {"notes": ["The remaining notes are on the crystal's structure and ground state.", "The electrons with a U may settle in several states, and this is the lowest that a search found in this cell."]}, "run_times": {"this_property": ["Our DFT code, r²SCAN+U single point with density of states (20 atoms, 6×6×6 k-mesh, 13×13×13 k-mesh for the density of states, spin-polarised): 87 s on 16 vCPUs (AMD EPYC)."]}}